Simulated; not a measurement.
{"formula": "Ba2SrCaAu", "space_group": "P4/mmm", "property": "Bader charges", "method": {"name": "r²SCAN, with Bader's analysis of the density", "program": "our DFT code", "known_error": "In our tests on over 100 crystals, our DFT code's and VASP's mean charges of an element differed by 0.01 e in the median, and by about 0.3 e at most, in perchlorates, where our DFT code's match a calculation with all the electrons."}, "notes": ["A Bader charge is not an oxidation state: in a salt it's usually smaller, and in an alloy it also counts how the atoms share the space.", "Our own script averages the atoms' charges, and gives any maximum of the density on a bond between two like atoms of a non-metal or metalloid to those atoms.", "Electrons between the atoms, as in an electride, count as an atom's unless the density has a maximum there.", "The values leave out spin–orbit coupling."], "structure": {"cell": {"a": 6.413, "c": 6.235}, "sites": [["Ba", "2e", 0, 0.5, 0.5], ["Sr", "1a", 0, 0, 0], ["Ca", "1c", 0.5, 0.5, 0], ["Au", "1b", 0, 0, 0.5]], "relaxed_in": "r²SCAN", "starting_structure": "a calculated one from the Alexandria database"}, "values": {"mean_charges_e": {"Ba": 0.94, "Sr": 1.02, "Ca": -1.0, "Au": -1.89}, "mean_basin_volumes_Å3": {"Ba": 41.5, "Sr": 34.6, "Ca": 87.5, "Au": 51.4}}, "ground_state": {"method": "r²SCAN", "program": "our DFT code", "energy_above_hull_meV_per_atom": 70, "magnetic_order": "none"}, "run_times": {"this_property": ["Our DFT code, r²SCAN single point with Bader charges (5 atoms, 360 k-points): 22 s on 4 vCPUs (Intel Xeon)."]}}